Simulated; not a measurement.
{"formula": "Sc4AsSeS2", "space_group": "P2/m", "property": "Bader charges", "method": {"name": "r²SCAN, with Bader's analysis of the density", "program": "our DFT code", "known_error": "In our tests on over 100 crystals, our DFT code's and VASP's mean charges of an element differed by 0.01 e in the median, and by about 0.3 e at most, in perchlorates, where our DFT code's match a calculation with all the electrons."}, "notes": ["Sites are numbered by element in the order of the structure's list, and are given only where an element's atoms differ by 0.05 e or more.", "A Bader charge is not an oxidation state: in a salt it's usually smaller, and in an alloy it also counts how the atoms share the space.", "Our own script averages the atoms' charges, and gives any maximum of the density on a bond between two like atoms of a non-metal or metalloid to those atoms.", "Electrons between the atoms, as in an electride, count as an atom's unless the density has a maximum there."], "structure": {"cell": {"a": 6.543, "b": 3.766, "c": 6.552, "beta": 109.37}, "sites": [["Sc", "2m", 0.2679, 0, 0.7662], ["Sc", "2n", 0.2591, 0.5, 0.2436], ["As", "1a", 0, 0, 0], ["Se", "1f", 0, 0.5, 0.5], ["S", "1e", 0.5, 0.5, 0], ["S", "1g", 0.5, 0, 0.5]], "relaxed_in": "r²SCAN", "starting_structure": "a calculated one from the Alexandria database"}, "values": {"mean_charges_e": {"Sc": 1.63, "As": -1.8, "Se": -1.45, "S": -1.64}, "charges_of_unlike_sites_e": {"S1": -1.69, "S2": -1.59}, "mean_basin_volumes_Å3": {"Sc": 11.0, "As": 28.9, "Se": 28.5, "S": 25.4}}, "ground_state": {"method": "r²SCAN", "program": "our DFT code", "energy_above_hull_meV_per_atom": 22, "magnetic_order": "none"}, "run_times": {"this_property": ["Our DFT code, r²SCAN single point with Bader charges (8 atoms, 616 k-points): 12 s on 16 vCPUs (AMD EPYC)."]}}